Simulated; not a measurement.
{"formula": "HgNbBr6", "space_group": "C2/m", "property": "band gap", "method": {"name": "HSE06, without phonons or spin–orbit coupling", "program": "dft", "known_error": "In our one test on a magnet of a 4d or 5d metal HSE06's gap was about 2 eV wider than the measured one, and in 44 magnetic insulators of 3d metals it missed by 0.7 eV on average."}, "notes": ["Whether the gap is direct is judged in the zone of the magnetic cell, which is twice as large as the crystal's primitive cell and folds its bands.", "Spin–orbit coupling, which is left out, may change this gap.", "An atomic sphere holds only a third to three quarters of a 4d or 5d ion's spin.", "The remaining notes are on the crystal's structure and ground state.", "r²SCAN+rVV10 can choose the wrong magnetic order, or give one to a crystal that really has none."], "values": {"band_gap_eV": 1.94, "gap_type": "indirect", "least_direct_gap_eV": 2.04, "band_gap_with_spin_orbit_eV": null, "sizes_of_the_largest_moments_within_atomic_spheres_μB": {"Nb": 0.62}}, "structure": {"cell": {"a": 6.888, "b": 11.193, "c": 6.82, "beta": 110.54}, "sites": [["Hg", "2a", 0, 0, 0], ["Nb", "2d", 0, 0.5, 0.5], ["Br", "4i", 0.2734, 0, 0.7173], ["Br", "8j", 0.232, 0.3371, 0.7404]], "relaxed_in": "r²SCAN+rVV10", "starting_structure": "a calculated one from the Alexandria database"}, "ground_state": {"method": "r²SCAN+rVV10", "program": "dft", "energy_above_hull_meV_per_atom": 56, "band_gap_eV": 1.05, "band_gap_with_spin_orbit_eV": 1.04, "magnetic_order": "antiferromagnetic"}, "notes_on_the_results": {"notes": ["HSE06 with spin–orbit coupling isn't set up here for magnets. The change that the coupling makes in r²SCAN+rVV10 would leave a gap of 1.93 eV, but what it does to this partly filled shell there needn't hold in HSE06."]}, "run_times": {"this_property": ["HSE06 single point with band energies (16 atoms, 18 k-points, bands at 9 k-points, spin-polarised): 83 s on 16 vCPUs (Intel Xeon)."]}}